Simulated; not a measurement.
{"formula": "KLa(CO3)2", "space_group": "C2/c", "property": "electric field gradients and quadrupole couplings", "method": {"name": "r²SCAN", "program": "dft", "known_error": "In our tests on 74 crystals, 83 quadrupole couplings of various elements lay typically 10% from the measured ones, and within 25% four times in five, though small ones can be far off."}, "notes": ["The gradients are for atoms at rest. Vzz is the tensor's principal value of largest size. A coupling is the size of eQVzz/h, for the isotope's tabulated quadrupole moment Q (Stone, IAEA, INDC(NDS)-0833, 2021). A site's number counts its element's sites in the structure's order.", "The remaining notes are on the crystal's structure and ground state.", "The gap in r²SCAN is typically 20 to 30% too narrow, by our tests."], "caution": "Some of these results are doubtful; see the notes after them.", "values": {"sites": {"K": {"Vzz_1e21_V_per_m2": -0.93, "asymmetry": 0.08, "isotope": "39K", "quadrupole_coupling_size_MHz": 1.35, "highest_NQR_line_MHz": 0.677}, "La": {"Vzz_1e21_V_per_m2": -3.85, "asymmetry": 0.69, "Vzz_axis": "at 70° to its shortest bond (to O)", "isotope": "139La", "quadrupole_coupling_size_MHz": 19.2, "highest_NQR_line_MHz": 3.9}, "C": {"Vzz_1e21_V_per_m2": 2.96, "asymmetry": 0.23}, "O1": {"Vzz_1e21_V_per_m2": 12.1, "asymmetry": 0.65, "isotope": "17O", "quadrupole_coupling_size_MHz": 7.48, "highest_NQR_line_MHz": 2.1}, "O2": {"Vzz_1e21_V_per_m2": -12.0, "asymmetry": 0.95, "isotope": "17O", "quadrupole_coupling_size_MHz": 7.45, "highest_NQR_line_MHz": 1.99}, "O3": {"Vzz_1e21_V_per_m2": -11.2, "asymmetry": 0.99, "isotope": "17O", "quadrupole_coupling_size_MHz": 6.9, "highest_NQR_line_MHz": 1.83}}}, "structure": {"cell": {"a": 8.75, "b": 9.943, "c": 7.127, "beta": 111.96}, "sites": [["K", "4e", 0, 0.1315, 0.25], ["La", "4e", 0, 0.6058, 0.25], ["C", "8f", 0.2381, 0.3847, 0.2739], ["O", "8f", 0.0963, 0.3862, 0.1226], ["O", "8f", 0.1697, 0.2185, 0.6933], ["O", "8f", 0.2228, 0.0121, 0.6105]], "relaxed_in": "r²SCAN", "starting_structure": "a calculated one from the Alexandria database"}, "ground_state": {"method": "r²SCAN", "program": "dft", "energy_above_hull_meV_per_atom": 0, "magnetic_order": "none"}, "notes_on_the_results": {"notes": ["Where the asymmetry is near 1, Vzz's sign and axis say little."]}, "run_times": {"this_property": ["r²SCAN single point with electric field gradients (20 atoms, 160 k-points): 11 s on 16 vCPUs (AMD EPYC)."]}}